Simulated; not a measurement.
{"formula": "RbYHgTe3", "space_group": "Cmcm", "property": "electric field gradients and quadrupole couplings", "method": {"name": "r²SCAN+rVV10", "program": "dft", "known_error": "These runs use's own PAW data, which differ from the ground state's."}, "notes": ["The gradients are for atoms at rest. Vzz is the tensor's principal value of largest size. A coupling is the size of eQVzz/h, for the isotope's tabulated quadrupole moment Q (Stone, IAEA, INDC(NDS)-0833, 2021). A site's number counts its element's sites in the structure's order.", "Spin–orbit coupling is left out, which can move the gradients at and beside Hg and Te. In our tests it moved some heavy elements' by next to nothing, and Bi's in Bi₂Se₃ by over half.", "We haven't compared a gradient at Hg with measurement, so the known error doesn't cover it.", "The remaining notes are on the crystal's structure and ground state.", "The gap in r²SCAN+rVV10 is typically 20 to 30% too narrow, by our tests.", "With spin–orbit coupling a gap in r²SCAN+rVV10 is usually too narrow, so it needn't be nearer the real one than the gap without."], "structure": {"cell": {"a": 4.467, "b": 15.969, "c": 11.723}, "sites": [["Rb", "4c", 0, 0.2461, 0.25], ["Y", "4a", 0, 0, 0], ["Hg", "4c", 0, 0.5431, 0.25], ["Te", "4c", 0, 0.9286, 0.25], ["Te", "8f", 0, 0.3685, 0.5452]], "relaxed_in": "r²SCAN+rVV10", "starting_structure": "a calculated one from the Alexandria database"}, "values": {"sites": {"Rb": {"Vzz_1e21_V_per_m2": -0.49, "asymmetry": 0.8, "isotope": "87Rb", "quadrupole_coupling_size_MHz": 1.59, "highest_NQR_line_MHz": 0.875}, "Y": {"Vzz_1e21_V_per_m2": 4.11, "asymmetry": 0.26}, "Hg": {"Vzz_1e21_V_per_m2": -12.5, "asymmetry": 0.67, "Vzz_axis": "along c", "isotope": "201Hg", "quadrupole_coupling_size_MHz": 117, "highest_NQR_line_MHz": 62.4}, "Te1": {"Vzz_1e21_V_per_m2": -18.3, "asymmetry": 0.71}, "Te2": {"Vzz_1e21_V_per_m2": 36.1, "asymmetry": 0.08}}}, "ground_state": {"method": "r²SCAN+rVV10", "program": "dft", "energy_above_hull_meV_per_atom": 0, "magnetic_order": "none"}, "run_times": {"this_property": ["r²SCAN+rVV10 single point with electric field gradients (12 atoms, 120 k-points): 40 s on 4 vCPUs (Intel Xeon)."]}}